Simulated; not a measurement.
{"formula": "CsNpTaO6", "space_group": "Imma", "property": "magnetic ground state among collinear orders", "method": {"name": "r²SCAN", "program": "dft", "known_error": "On compounds of Ce, Yb and the actinides in our tests, it told rightly whether a magnet has a net moment or is an antiferromagnet in 29 of 41, and gave moments to 30 of 43 that have no magnetic order."}, "notes": ["The moments are spins alone, and a site's is that within a sphere whose radius is about 0.4 of its atom's shortest bond.", "A label such as O3 counts that element's sites, in the structure's order.", "The values with spin–orbit coupling rest on a further run, with no atom moved and the spins started along c. All the others leave it out. A small change in an actinide's spin doesn't show that the coupling matters little.", "A partly filled 5f shell has several states in r²SCAN, and a calculation can end in one that is up to 0.1 eV per atom above the lowest, with another gap and another ranking of the magnetic orders.", "The moments on neptunium are the spins alone, without the orbital moment, which opposes the spin and is usually as large or larger. The real moments on neptunium, and their order, may be quite different, or they may vanish.", "r²SCAN puts the filled 5f levels of neptunium too high and the empty ones too low, so the real gap may be much wider than r²SCAN's, as it was by 1.5 to 2 eV in our tests of three dioxides.", "With spin–orbit coupling a gap in r²SCAN is usually too narrow, so it needn't be nearer the real one than the gap without."], "caution": "Some of these results are doubtful; see the notes after them.", "structure": {"cell": {"a": 7.433, "b": 7.784, "c": 10.707}, "sites": [["Cs", "4e", 0, 0.25, 0.6159], ["Np", "4a", 0, 0, 0], ["Ta", "4c", 0.25, 0.25, 0.25], ["O", "4e", 0, 0.25, 0.306], ["O", "4e", 0, 0.25, 0.9267], ["O", "16j", 0.194, 0.0674, 0.1254]], "relaxed_in": "r²SCAN", "starting_structure": "a calculated one from the Alexandria database"}, "values": {"magnetic_order": "antiferromagnetic", "kind_of_order_is_decided_in_this_method": true, "net_moment_μB_per_formula_unit": 0.0, "site_moments_μB": {"Np": [1.02, -1.02], "O3": [0.04, -0.04]}, "with_spin_orbit": {"sizes_of_spin_moments_μB": {"Np": 0.94}}, "without_it_on_the_same_k_points": {"sizes_of_spin_moments_μB": {"Np": 1.02}}, "list_of_orders": [{"order": "the ground state's order (spins opposed in all of the Np–Np pairs at 3.89 Å, none at 6.52 Å and none at 7.43 Å)", "energy_meV_per_magnetic_atom": -6.1}, {"order": "spins opposed in all of the Np–Np pairs at 3.89 Å, half at 6.52 Å and all at 7.43 Å", "energy_meV_per_magnetic_atom": -5.6}, {"order": "spins opposed in all of the Np–Np pairs at 3.89 Å, all at 6.52 Å and none at 7.43 Å", "energy_meV_per_magnetic_atom": -5.0}, {"order": "spins opposed in half of the Np–Np pairs at 3.89 Å, half at 6.52 Å and all at 7.43 Å", "energy_meV_per_magnetic_atom": -3.0}, {"order": "parallel spins", "energy_meV_per_magnetic_atom": 0}]}, "ground_state": {"method": "r²SCAN", "program": "dft", "energy_above_hull_meV_per_atom": 0}, "notes_on_the_results": {"notes": ["By their coarse meshes of k-points, the list's energies can be several meV off.", "Spins are opposed in all of the Np–Np pairs at 3.89 Å. The spins form alternating (010) layers, 3.9 Å apart.", "This is the lowest state found from nine collinear starts. The list's distances and energies, per Np, are from rougher runs with fewer k-points, on the structure relaxed from parallel spins. With the full k-points, and relaxed only where that promised a gain, this state lies 6.1 meV per Np below parallel spins. Relaxing this order promised next to no gain, so its structure is the one to which the parallel start relaxed. The list leaves out further states, from −3.0 up.", "The ground state's band edges weren't searched for again with spin–orbit coupling, so its gap with that may be too wide."]}}